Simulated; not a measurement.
{"formula": "Pd3Ag7", "space_group": "C2/m", "property": "relaxed structure and formation energy", "method": {"name": "r²SCAN", "program": "dft", "known_error": "On alloys and other crystals with few anions or none in our tests, it missed measured formation enthalpies by 0.05 eV per atom and volumes by 1.5% on average. Its competing phases and elements may have used any of our builds. Put on one zero, their energies agreed within 0.13 meV per atom in nine of ten, but about one magnetic run in fifty ended in another state."}, "notes": ["A learned potential took the relaxation's first steps, and DFT finished it. No distortion of lower symmetry was looked for, except any that an order of spins or orbitals brings, so the crystal may be unstable against one.", "The hull is built from a list of measured and predicted phases of these elements, in the same method. Most of those were relaxed by a learned potential and then loosely by DFT, which in a few left the potential's cell as it was.", "In our tests the cohesive energies of 22 transition metals missed by 0.4 eV per atom on average, and a compound carries its elements' errors in proportion.", "The states at the Fermi level are averaged over about 0.1 eV.", "A label such as Pd1 counts that element's sites, in the structure's order.", "The formation energy is relative to fcc Pd (ferromagnetic in r²SCAN, unlike the real metal; the moments lower that metal by about 10 meV per Pd atom) and fcc Ag.", "Our list of phases has no other structure of this formula, so none was compared."], "structure": {"cell": {"a": 14.537, "b": 4.073, "c": 5.692, "beta": 102.26}, "sites": [["Pd", "2a", 0, 0, 0], ["Pd", "4i", 0.2, 0, 0.6011], ["Ag", "2c", 0, 0, 0.5], ["Ag", "4i", 0.2002, 0, 0.1038], ["Ag", "4i", 0.3983, 0, 0.6969], ["Ag", "4i", 0.4003, 0, 0.1979]], "relaxed_in": "r²SCAN", "before_relaxation": {"source": "a calculated one from the Open Quantum Materials Database", "space_group": "C2/m", "cell": {"a": 14.642, "b": 4.107, "c": 5.733, "beta": 102.6}, "sites": [["Pd", "2a", 0, 0, 0], ["Pd", "4i", 0.2002, 0, 0.6004], ["Ag", "2c", 0, 0, 0.5], ["Ag", "4i", 0.2002, 0, 0.1036], ["Ag", "4i", 0.3985, 0, 0.6972], ["Ag", "4i", 0.4002, 0, 0.198]]}}, "values": {"formation_energy_eV_per_atom": -0.074, "energy_above_hull_meV_per_atom": 1, "cohesive_energy_eV_per_atom": 3.31, "band_gap_eV": 0.0, "states_at_fermi_level_per_eV_per_atom": 0.25, "unenhanced_sommerfeld_coefficient_mJ_per_K2_per_mol_of_atoms": 0.59, "density_g_per_cm3": 10.83, "volume_Å3_per_atom": 16.47, "magnetic_order": "none", "dimensions_of_bonding": 3, "is_polar": false, "nearest_neighbours_Å": {"Pd–Ag": 2.82, "Ag–Ag": 2.84}, "neighbours": {"Pd1": "12 Ag (2 at 2.84, 2 at 2.85 and 8 at 2.87 Å) [cuboctahedron]", "Pd2": "10 Ag at 2.82 to 2.88 Å and 2 Pd at 2.88 Å [cuboctahedron]", "Ag1": "4 Pd (2 at 2.84 and 2 at 2.85 Å) and 8 Ag (4 at 2.85 and 4 at 2.88 Å) [cuboctahedron]", "Ag2": "5 Pd (1 at 2.83, 3 at 2.84 and 1 at 2.86 Å) and 7 Ag (1 at 2.84, 4 at 2.86 and 2 at 2.89 Å) [cuboctahedron]", "Ag3": "5 Pd (1 at 2.82, 2 at 2.84 and 2 at 2.87 Å) and 7 Ag (2 at 2.85, 3 at 2.86 and 2 at 2.88 Å) [cuboctahedron]", "Ag4": "8 Ag (1 at 2.84, 4 at 2.85 and 3 at 2.86 Å) and 4 Pd (2 at 2.87 and 2 at 2.88 Å) [cuboctahedron]"}, "lowest_mixture_of_other_formulas": [{"formula": "PdAg3", "space_group": "P4/mmm", "share_of_atoms": 0.743, "formation_energy_eV_per_atom": -0.075, "structure_is_by_analogy": true}, {"formula": "Pd4Ag5", "space_group": "C2/m", "share_of_atoms": 0.257, "formation_energy_eV_per_atom": -0.076, "structure_is_from": "Alexandria"}], "energy_above_that_mixture_meV_per_atom": 1}, "notes_on_the_results": {"notes": ["The relaxed crystal is itself among the listed phases, one from OQMD.", "No lower state came from starting with parallel spins."]}, "run_times": {"relaxation_and_ground_state": ["The learned potential PET-MAD, first guess at the structure, which DFT may not use (10 atoms): 13 s on 4 vCPUs (AMD EPYC).", "r²SCAN single point, 5 runs (10 atoms): from 9 s (72 k-points, spin-polarised) to 92 s (576 k-points) on 4 vCPUs, summing to 2.3 min.", "r²SCAN relaxation, 2 runs (10 atoms): 32 s (240 k-points, 5 steps) and 61 s (576 k-points, 4 steps) on 4 vCPUs (Intel Xeon).", "r²SCAN single point with band energies (10 atoms, 280 k-points, bands at 404 k-points): 3 s on one H100 GPU.", "Together these used 16 vCPU-minutes and 3 s of an H100."]}}